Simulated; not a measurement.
{"formula": "K2CeI6", "space_group": "R-3", "property": "orbital make-up of the electronic states", "method": {"name": "r²SCAN+rVV10, with Löwdin's projections of the states", "program": "our DFT code", "known_error": "In our tests on 61 crystals, our DFT code and VASP agreed within 0.05 eV on a centre and 1 point on a share nine times in ten, but another choice of orbitals often changes a share by 10 to 60% of itself, and typically moves a centre by 0.1 eV, or by 0.3 for an early metal's d and 0.7 for a metal's p."}, "notes": ["Our DFT code projects the states on free atoms' orbitals, made orthogonal by Löwdin's method, and our own script averages over energy, so counts and shares are approximate.", "A shell's centre is the mean energy of the middle 80% of its filled states, over all its element's atoms, and its marks are the means around their 10% and 90% points. Its count includes its share of the bonds, so a formally empty shell has one too.", "Energies are from the valence-band top, and states are counted down to −12 eV, or −17 for K 3p, Ce 5d and I 5p. A shell may have gaps between its marks, so its centre is a mean and needn't be a level. Weight in a distant band can pull a mark far out, and the centre too.", "The shares of the highest filled and the lowest empty state are means over any states that are degenerate with them. Those within 0.3 eV can differ, since a flatter band nearby can outweigh that state.", "The rest of the states lies in shells that aren't named, such as most elements' outer s, or in no orbital, as between the atoms. Most metals' empty p shells aren't projected on, so their neighbours' counts and shares take in part of that weight.", "The d shell of Ce is wide enough to take in part of the neighbours' states, so its weight in the filled states can be too high.", "These states are calculated without spin–orbit coupling, which would split Ce 4f and I 5p.", "The remaining notes are on the crystal's structure and ground state.", "r²SCAN leaves the 4f electron of trivalent Ce at the Fermi level, which can make an insulator a metal. A partly filled 4f shell has several states in r²SCAN, and a calculation can end in one that is up to 0.1 eV per atom above the lowest.", "The gap of a halide in r²SCAN+rVV10 is typically 25 to 35% too narrow, by our tests.", "With spin–orbit coupling a gap in r²SCAN+rVV10 is usually too narrow, so it needn't be nearer the real one than the gap without."], "caution": "The crystal's structure or ground state is in some doubt; see the notes after the results.", "values": {"filled_shells": {"K 3p": {"electrons_per_atom": 6.0, "centre_eV": -12.72, "lower_mark_eV": -12.8, "upper_mark_eV": -12.7}, "Ce 5d": {"electrons_per_atom": 2.1, "centre_eV": null, "lower_mark_eV": null, "upper_mark_eV": -0.9}, "Ce 4f": {"electrons_per_atom": 1.1, "centre_eV": -0.44, "lower_mark_eV": -1.1, "upper_mark_eV": -0.1}, "I 5p": {"electrons_per_atom": 5.3, "centre_eV": -1.01, "lower_mark_eV": -2.0, "upper_mark_eV": -0.2}}, "shares_within_0.3_eV_of_the_valence_band_top_percent": {"I 5p": 92, "Ce 4f": 6, "Ce 5d": 1, "the rest": 1}, "shares_within_0.3_eV_of_the_conduction_band_bottom_percent": {"Ce 4f": 96, "I 5p": 4}, "shares_of_the_highest_filled_state_percent": {"I 5p": 75, "Ce 4f": 24, "the rest": 1}, "shares_of_the_lowest_empty_state_percent": {"Ce 4f": 100}}, "structure": {"cell": {"a": 8.306, "c": 19.791}, "sites": [["K", "6c", 0, 0, 0.2847], ["Ce", "3a", 0, 0, 0], ["I", "18f", 0.0768, 0.3305, 0.0865]], "relaxed_in": "r²SCAN+rVV10", "starting_structure": "a calculated one, made by putting other elements into a structure from the Materials Project or the Crystallography Open Database and relaxing it with the learned potential PET-OMat"}, "ground_state": {"method": "r²SCAN+rVV10", "program": "our DFT code", "energy_above_hull_meV_per_atom": 44, "magnetic_order": "none"}, "notes_on_the_results": {"notes": ["Part of Ce 5d lies far down, among the s bands, which pull its lower mark down to −10.1 eV, and can pull its centre too, which comes out at −2.34 eV, so neither is given as a value.", "The highest energy at which K 3p holds most of the states is −12.68 eV, and the next band begins 1.05 eV above that.", "The remaining notes are on the crystal's structure and ground state.", "The crystal's relaxation moved far from the starting structure.", "Another structure of this formula, one from Alexandria in space group P2_1/c, lies 23 meV per atom below the crystal.", "Its Ce comes out tetravalent, with no moment, which is doubtful in a compound without N, O, F or Cl: in our tests Ce was trivalent in all 30 such compounds that had a gap and a measured structure, though most of their formulas ask for that. So the real crystal, if it exists, may have moments on Ce, and then a narrower gap or none, whatever the method's usual error."]}, "run_times": {"this_property": ["Our DFT code, r²SCAN+rVV10 single point with density of states (9 atoms, 4×4×4 k-mesh, 8×8×8 k-mesh for the density of states): 30 s on 16 vCPUs (Intel Xeon)."]}}